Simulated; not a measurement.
{"about": "The threshold displacement energy is the least kinetic energy that one atom of a crystal has to be given for a defect to be left behind. It decides which ions and electrons damage the crystal in plasma etching, ion implantation and electron microscopy, and it depends strongly on the direction of the kick.", "case": "N on a threefold axis, bonded to 3 Si, in Si3N4 (β-Si₃N₄ structure), kicked in one direction (about 3° off [1 0 −1 0], 6° from pointing at a bonded neighbour)", "series": ["Displacing N on a threefold axis, bonded to 3 Si, in Si3N4 (β-Si₃N₄ structure), as the kick's direction (indexed in hexagonal axes) changes", "Displacing an atom X on a threefold axis, bonded to 3 A, in crystals A3X4 of the β-Si₃N₄ structure, with the kick's direction fixed (about 3° off [1 0 −1 0], 6° from pointing at a bonded neighbour), as the crystal changes"], "method": "Born–Oppenheimer molecular dynamics in r²SCAN, in VASP (plane waves to 400 eV, the PAW files Si_GW, N_GW_new, the Γ point alone, no spin, and Gaussian smearing of 0.1 eV), in a cell of 182 atoms at the lattice constants of r²SCAN. One atom of the relaxed crystal is given the kick, and our own velocity Verlet integrator moves the atoms on VASP's forces. Friction on the half of the atoms that lie farthest from the kick stands in for the rest of the crystal. A trajectory ends once every atom is back on a site of its own element, though not necessarily its first one, or once the damage has stopped changing. What is left is then relaxed, and counts as damage if an atom is still out of place and the cell lies over 0.5 eV above the perfect one. The kick is raised in strides of 20%, or more while no atom gets far, and the first stride that leaves damage is halved. Where an atom first went over 1.8 bonds and came back, at under two thirds of the threshold, the kicks 9.5% on either side are tried too.", "limits": "The nuclei are classical and start at rest, with no thermal or zero-point motion, which would blur the threshold. The electrons stay in their lowest state without spin, so excited states and doping play no part. The cell as a whole is neutral, though a vacancy and an interstitial in it can take opposite charges. Damage counts as lasting if it's still there at the end, however small the barrier to its healing, so much of it may not survive at room temperature. A stronger kick doesn't always leave more damage, and a narrow window of damage can be missed between the kicks that were tried, or below them.", "tests_of_the_method": "The cell's size, the friction and the rules for ending a trajectory were tested without DFT, on 180 thresholds in eight classical models of Si, diamond, SiC, GaN, CdTe, quartz and MgO, against longer runs in cells of about 4,000 atoms with no friction, and with the damage relaxed in both. Of the thresholds for any damage, 60% were the same and 86% within 20%, but 8% differed by over a factor of 1.5, and those for a vacancy and an interstitial did about as well. In the same models a search in steps of 9.5% found a lower window of damage in a tenth of the cases, a median 30% lower. The PAW files' errors at short range are from two free atoms' energy in r²SCAN, in VASP at 400 eV, less that with all electrons, in PySCF. Of 24 relaxed vacancy–interstitial pairs that were drawn at random (in Al2O3, AlN, GaAs, Ge, MgO, Si3N4, SiC, SiGe, SiO2), and run for 0.5 ps at about 250 K, 24 lasted. ", "lab_check": "In crystals of this sort these thresholds haven't been checked against measurements. In oxides, the same method's least thresholds for O came out 60% and 72% under two measured ones.", "crystal_in_r²SCAN": {"name": "Si3N4 (β-Si₃N₄ structure)", "axes_in_which_directions_are_indexed_Å": {"a": [7.602, 0.0, 0.0], "b": [-3.801, 6.584, 0.0], "c": [0.0, 0.0, 2.905]}, "volume_per_atom_Å³": 10.39, "masses_Da": {"Si": 28.08, "N": 14.01}, "shortest_distance_between_the_supercell's_images_Å": 13.2, "the_struck_atom's_bonds_Å": {"Si": [1.73, 1.73, 1.73]}, "the_struck_atom's_Bader_charge": -2.31, "mean_Bader_charges": {"Si": 3.08, "N": -2.31}}, "direction": {"name": "about 3° off [1 0 −1 0], 6° from pointing at a bonded neighbour", "unit_vector": [0.852, 0.521, 0.046], "atoms_near_its_line": [{"element": "Si", "ahead_Å": 1.72, "aside_Å": 0.19}, {"element": "N", "ahead_Å": 2.3, "aside_Å": 1.66}, {"element": "N", "ahead_Å": 2.38, "aside_Å": 1.44}]}, "threshold_displacement_energy_in_r²SCAN": {"for_any_lasting_damage": {"eV": 44.8, "between_eV": [42.8, 46.9]}, "for_a_vacancy_and_an_interstitial": {"eV": 44.8, "between_eV": [42.8, 46.9]}, "about": "Each is the middle of the two kicks that it lies between. The second needs an empty site: one that is left over when as many sites as possible are each given an atom of their own, within 0.8 of their shortest bond, or 0.65 for an atom of another element that has a nearer site. The second is usually sought up to three times the first, or 153 eV. The first also counts switched bonds and swapped atoms, if they cost over 0.5 eV. Either counts damage among any of the crystal's elements, and not only the struck one."}, "kicks_tried_in_r²SCAN": [{"kick_eV": 11.9, "outcome": "no damage: the crystal healed", "farthest_move_of_the_struck_atom_Å": 0.56, "most_kinetic_energy_of_another_atom_eV": 6.0, "fs": 142, "steps": 61, "drift_in_energy_as_percent_of_the_kick": 5.3}, {"kick_eV": 14.3, "outcome": "no damage: the crystal healed", "farthest_move_of_the_struck_atom_Å": 0.61, "most_kinetic_energy_of_another_atom_eV": 7.7, "fs": 138, "steps": 62, "drift_in_energy_as_percent_of_the_kick": 5.4}, {"kick_eV": 17.2, "outcome": "no damage: the crystal healed", "farthest_move_of_the_struck_atom_Å": 0.7, "most_kinetic_energy_of_another_atom_eV": 9.5, "fs": 129, "steps": 65, "drift_in_energy_as_percent_of_the_kick": 3.6}, {"kick_eV": 20.6, "outcome": "no damage: the crystal healed", "farthest_move_of_the_struck_atom_Å": 0.79, "most_kinetic_energy_of_another_atom_eV": 11.8, "fs": 130, "steps": 75, "drift_in_energy_as_percent_of_the_kick": 0.6}, {"kick_eV": 24.8, "outcome": "no damage: the crystal healed", "farthest_move_of_the_struck_atom_Å": 0.92, "most_kinetic_energy_of_another_atom_eV": 14.7, "fs": 132, "steps": 79, "drift_in_energy_as_percent_of_the_kick": 0.4}, {"kick_eV": 29.7, "outcome": "no damage: the crystal healed", "farthest_move_of_the_struck_atom_Å": 1.09, "most_kinetic_energy_of_another_atom_eV": 18.1, "fs": 164, "steps": 103, "drift_in_energy_as_percent_of_the_kick": 0.7}, {"kick_eV": 35.7, "outcome": "no damage: the crystal healed", "farthest_move_of_the_struck_atom_Å": 1.34, "most_kinetic_energy_of_another_atom_eV": 22.5, "fs": 160, "steps": 94, "drift_in_energy_as_percent_of_the_kick": 0.8}, {"kick_eV": 42.8, "outcome": "no damage: the crystal healed", "farthest_move_of_the_struck_atom_Å": 1.47, "most_kinetic_energy_of_another_atom_eV": 27.6, "fs": 162, "steps": 108, "drift_in_energy_as_percent_of_the_kick": 0.8}, {"kick_eV": 46.9, "outcome": "damage (empty sites: 1 N; atoms between sites or sharing one: 1 N and 1 Si; atoms that are shifted, but keep their neighbours: 1 N)", "farthest_move_of_the_struck_atom_Å": 2.43, "most_kinetic_energy_of_another_atom_eV": 30.6, "stored_energy_eV": 8.6, "fs": 346, "steps": 161, "drift_in_energy_as_percent_of_the_kick": -0.4}, {"kick_eV": 51.4, "outcome": "damage (empty sites: 1 N; atoms between sites or sharing one: 1 N and 1 Si; atoms that are shifted, but keep their neighbours: 1 N)", "farthest_move_of_the_struck_atom_Å": 2.26, "most_kinetic_energy_of_another_atom_eV": 34.0, "stored_energy_eV": 8.6, "fs": 347, "steps": 167, "drift_in_energy_as_percent_of_the_kick": 0.0}], "course_of_the_weakest_damaging_kick_in_r²SCAN": {"kick_eV": 46.9, "columns": ["fs", "the struck atom's distance from its site, Å", "its kinetic energy, eV", "the cell's potential energy, eV"], "rows": [[2.66, 0.64, 27.79, 18.18], [3.6, 0.79, 10.38, 31.52], [5.36, 0.85, 3.35, 18.58], [8.2, 0.68, 10.08, 6.02], [12.1, 0.57, 8.81, 10.65], [17.09, 0.58, 5.99, 12.98], [26.35, 0.88, 1.81, 24.73], [39.68, 1.37, 0.72, 32.34], [59.2, 1.69, 0.29, 35.73], [88.4, 1.68, 0.23, 30.76], [129.92, 1.79, 0.12, 25.47], [194.41, 2.17, 0.05, 22.96], [294.29, 2.02, 0.06, 19.05]], "highest_potential_energy": {"eV": 37.1, "as_percent_of_the_kick": 79, "fs": 67.4, "the_struck_atom's_distance_from_its_site_Å": 1.79}, "most_kinetic_energy_of_another_atom": {"element": "Si", "eV": 30.64, "fs": 7.4}, "closest_approaches_Å": {"N–N": 1.26, "N–Si": 1.0, "Si–Si": 1.96}, "error_of_the_PAW_files_for_two_free_atoms_that_close_as_percent_of_the_kick": {"N–N": 0.1, "N–Si": -0.9}}, "what_it_leaves_in_r²SCAN": {"kick_eV": 46.9, "the_struck_atom_ends": "sharing a site of Si with an atom of Si, 2.0 Å from its start", "empty_sites": [{"element": "N", "from_the_struck_atom's_site_Å": 0.0}], "atoms_out_of_place": 3, "those_atoms": [{"atom": "the struck N (number 6)", "moved_Å": 2.05, "nearest_site": "Si", "from_that_site_Å": 1.38, "from_the_nearest_empty_site_or_its_periodic_image_Å": 2.05, "shares_that_site_with_number": 14, "neighbours_Å": [["N", 1.43], ["Si", 1.7], ["Si", 1.86]]}, {"atom": "another N (number 24)", "moved_Å": 0.92, "nearest_site": "N", "from_that_site_Å": 0.92, "from_the_nearest_empty_site_or_its_periodic_image_Å": 3.53, "neighbours_Å": [["Si", 1.69], ["Si", 1.73], ["Si", 1.75]], "note": "It keeps the neighbours that it started with."}, {"atom": "another Si (number 14)", "moved_Å": 0.58, "nearest_site": "Si", "from_that_site_Å": 0.58, "from_the_nearest_empty_site_or_its_periodic_image_Å": 3.61, "shares_that_site_with_number": 6, "neighbours_Å": [["N", 1.7], ["N", 1.71], ["N", 1.72], ["N", 1.73], ["Si", 2.54]]}], "atoms_that_took_a_like_atom's_site": 0, "stored_energy_eV": 8.6, "stored_as_percent_of_the_kick": 18}, "energies_by_method": {"about": "Single points in VASP, without spin, on the r²SCAN structures from the kick of 46.9 eV, each less the perfect cell's energy in the same method. They show how far the methods agree on the energies behind the threshold, and aren't thresholds themselves.", "potential_energy_of_its_highest_frame": {"r²SCAN": {"eV": 37.1}, "PBEsol": {"eV": 34.31, "percent_over_r²SCAN": -7.5}, "RPBE": {"eV": 34.68, "percent_over_r²SCAN": -6.5}, "HSE06": {"eV": 37.44, "percent_over_r²SCAN": 0.9}, "with_other_settings": {"r²SCAN on four k-points": {"eV": 37.12, "percent_over_r²SCAN": 0.1}, "r²SCAN at 900 eV, with the PAW files Si_GW, N_h_GW": {"eV": 37.18, "percent_over_r²SCAN": 0.2}}, "the_methods_agree_on_its_sign": true}, "energy_stored_in_the_relaxed_damage": {"r²SCAN": {"eV": 8.6}, "PBEsol": {"eV": 7.74, "percent_over_r²SCAN": -10.0}, "RPBE": {"eV": 7.91, "percent_over_r²SCAN": -8.0}, "HSE06": {"eV": 8.45, "percent_over_r²SCAN": -1.8}, "with_other_settings": {"r²SCAN on four k-points": {"eV": 8.6, "percent_over_r²SCAN": 0.1}, "r²SCAN at 900 eV, with the PAW files Si_GW, N_h_GW": {"eV": 8.6, "percent_over_r²SCAN": 0.0}}, "the_methods_agree_on_its_sign": true}, "spin": "In r²SCAN, a start from parallel moments on the atoms around the damage finds no lower state with spin."}, "projectiles_from_r²SCAN's_threshold_for_any_damage": {"about": "The least energy with which each could hand a free atom of this element 44.8 eV, in one head-on collision. These aren't a real ion's thresholds: it loses energy on its way in and pushes on several atoms at once, but in a compound can hand on more by way of another element's atom.", "ions_eV": {"H": 179.0, "He": 64.8, "B": 45.6, "F": 45.8, "Ar": 58.3, "As": 84.4, "Xe": 129.0}, "electron_keV": 233.0}, "structures": {"about": "Lengths are in Å, positions are Cartesian, and atoms are counted from 0.", "primitive_cell": {"symbols": ["Si", "Si", "Si", "Si", "Si", "Si", "N", "N", "N", "N", "N", "N", "N", "N"], "cell": [[7.6021, 0.0, 0.0], [-3.8011, 6.5836, 0.0], [0.0, 0.0, 2.9051]], "positions": [[-1.592, 5.0628, 2.1788], [5.3931, 1.5208, 0.7263], [3.5885, 3.9102, 0.7263], [0.2125, 2.6735, 2.1788], [1.3795, 5.431, 2.1788], [2.4215, 1.1527, 0.7263], [0.0, 4.3891, 2.1788], [3.8011, 2.1945, 0.7263], [2.3935, 0.2036, 2.1788], [1.4075, 6.38, 0.7263], [-2.428, 4.6126, 0.7263], [6.229, 1.9711, 2.1788], [2.7806, 4.409, 2.1788], [1.0204, 2.1746, 0.7263]]}, "struck_atom_of_the_primitive_cell": 6, "supercell_in_primitive_vectors": [[2, 1, 0], [1, -1, 1], [1, 0, -4]], "struck_atom_of_the_supercell": {"number": 6, "starts_at": [0.0, 4.389, 2.179]}, "supercell_after_the_kick_of_46.9_eV": {"symbols": ["Si", "Si", "Si", "Si", "Si", "Si", "N", "N", "N", "N", "N", "N", "N", "N", "Si", "Si", "Si", "Si", "Si", "Si", "N", "N", "N", "N", "N", "N", "N", "N", "Si", "Si", "Si", "Si", "Si", "Si", "N", "N", "N", "N", "N", "N", "N", "N", "Si", "Si", "Si", "Si", "Si", "Si", "N", "N", "N", "N", "N", "N", "N", "N", "Si", "Si", "Si", "Si", "Si", "Si", "N", "N", "N", "N", "N", "N", "N", "N", "Si", "Si", "Si", "Si", "Si", "Si", "N", "N", "N", "N", "N", "N", "N", "N", "Si", "Si", "Si", "Si", "Si", "Si", "N", "N", "N", "N", "N", "N", "N", "N", "Si", "Si", "Si", "Si", "Si", "Si", "N", "N", "N", "N", "N", "N", "N", "N", "Si", "Si", "Si", "Si", "Si", "Si", "N", "N", "N", "N", "N", "N", "N", "N", "Si", "Si", "Si", "Si", "Si", "Si", "N", "N", "N", "N", "N", "N", "N", "N", "Si", "Si", "Si", "Si", "Si", "Si", "N", "N", "N", "N", "N", "N", "N", "N", "Si", "Si", "Si", "Si", "Si", "Si", "N", "N", "N", "N", "N", "N", "N", "N", "Si", "Si", "Si", "Si", "Si", "Si", "N", "N", "N", "N", "N", "N", "N", "N"], "cell": [[11.4032, 6.5836, 0.0], [11.4032, -6.5836, 2.9051], [7.6021, 0.0, -11.6204]], "positions": [[-1.81, 5.17, 2.45], [5.41, 1.51, 0.73], [3.62, 3.9, 0.72], [0.29, 2.8, 2.16], [1.35, 5.29, 2.18], [2.44, 1.15, 0.72], [-0.98, 4.51, 3.97], [3.83, 2.19, 0.72], [2.45, 0.18, 2.15], [1.38, 6.32, 0.75], [-2.43, 4.63, 0.86], [6.25, 1.96, 2.18], [2.85, 4.4, 2.18], [1.05, 2.18, 0.71], [5.5, 5.31, -6.65], [13.02, 1.51, -7.99], [11.24, 3.9, -7.99], [7.86, 2.58, -6.59], [9.06, 5.44, -6.6], [10.06, 1.12, -8.01], [7.83, 4.28, -6.92], [11.43, 2.18, -7.99], [10.01, 0.2, -6.54], [9.01, 6.36, -8.05], [4.47, 5.2, -8.03], [13.85, 1.96, -6.53], [10.46, 4.42, -6.54], [8.63, 2.06, -8.05], [5.98, 5.09, -3.68], [13.01, 1.49, -5.08], [11.22, 3.91, -5.08], [7.81, 2.68, -3.66], [8.98, 5.42, -3.67], [10.05, 1.15, -5.09], [7.58, 4.39, -3.73], [11.43, 2.19, -5.08], [9.99, 0.21, -3.63], [9.01, 6.36, -5.13], [5.05, 4.69, -5.12], [13.84, 1.95, -3.62], [10.38, 4.4, -3.64], [8.64, 2.18, -5.1], [6.02, 5.07, -0.75], [12.99, 1.51, -2.17], [11.19, 3.91, -2.18], [7.82, 2.68, -0.73], [8.99, 5.44, -0.74], [10.02, 1.16, -2.17], [7.61, 4.4, -0.75], [11.4, 2.2, -2.18], [9.98, 0.21, -0.72], [9.01, 6.37, -2.21], [5.18, 4.62, -2.21], [13.82, 1.96, -0.71], [10.39, 4.41, -0.73], [8.62, 2.19, -2.2], [6.03, 5.07, 2.17], [12.98, 1.5, 0.74], [11.19, 3.9, 0.73], [7.83, 2.69, 2.18], [9.0, 5.45, 2.17], [10.01, 1.15, 0.74], [7.62, 4.4, 2.17], [11.4, 2.19, 0.73], [9.98, 0.2, 2.2], [9.04, 6.4, 0.72], [5.2, 4.62, 0.71], [13.83, 1.93, 2.19], [10.38, 4.4, 2.18], [8.63, 2.18, 0.72], [13.63, 5.08, -6.54], [20.59, 1.47, -7.98], [18.79, 3.9, -7.99], [15.42, 2.69, -6.54], [16.6, 5.46, -6.55], [17.63, 1.16, -7.97], [15.22, 4.41, -6.55], [19.01, 2.19, -7.98], [17.64, 0.24, -6.51], [16.63, 6.43, -8.01], [12.81, 4.61, -8.0], [21.44, 1.96, -6.55], [17.98, 4.41, -6.55], [16.23, 2.19, -7.98], [13.62, 5.07, -3.63], [20.6, 1.5, -5.11], [18.78, 3.93, -5.08], [15.41, 2.69, -3.62], [16.58, 5.43, -3.63], [17.64, 1.22, -5.07], [15.2, 4.4, -3.62], [19.02, 2.22, -5.08], [17.54, 0.31, -3.6], [16.62, 6.38, -5.08], [12.8, 4.62, -5.08], [21.43, 1.94, -3.65], [17.98, 4.41, -3.62], [16.23, 2.22, -5.08], [13.61, 5.07, -0.73], [20.59, 1.51, -2.2], [18.79, 3.92, -2.17], [15.4, 2.69, -0.71], [16.59, 5.43, -0.72], [17.61, 1.21, -2.15], [15.2, 4.4, -0.71], [19.01, 2.21, -2.17], [17.59, 0.22, -0.73], [16.62, 6.38, -2.17], [12.77, 4.61, -2.18], [21.42, 1.96, -0.74], [17.99, 4.41, -0.71], [16.21, 2.22, -2.15], [13.62, 5.05, 2.17], [20.59, 1.51, 0.71], [18.8, 3.91, 0.74], [15.41, 2.65, 2.19], [16.59, 5.42, 2.18], [17.62, 1.16, 0.73], [15.21, 4.37, 2.19], [19.0, 2.19, 0.73], [17.6, 0.21, 2.17], [16.63, 6.37, 0.73], [12.78, 4.61, 0.72], [21.44, 1.97, 2.16], [18.0, 4.41, 2.2], [16.22, 2.17, 0.73], [21.18, 5.07, -6.53], [28.23, 1.54, -7.99], [26.38, 3.89, -7.96], [23.02, 2.67, -6.54], [24.11, 5.42, -6.55], [25.23, 1.15, -7.99], [22.74, 4.38, -6.53], [26.62, 2.19, -7.99], [25.22, 0.21, -6.53], [24.21, 6.37, -7.99], [20.36, 4.63, -8.0], [29.07, 2.07, -6.56], [25.38, 4.26, -6.6], [23.81, 2.14, -7.99], [21.17, 5.08, -3.62], [28.22, 1.59, -5.1], [26.15, 3.93, -5.09], [23.0, 2.67, -3.63], [24.1, 5.42, -3.61], [25.25, 1.17, -5.09], [22.74, 4.38, -3.62], [26.62, 2.26, -5.08], [25.21, 0.22, -3.64], [24.19, 6.35, -5.08], [20.34, 4.65, -5.08], [29.06, 1.96, -3.62], [25.4, 4.29, -3.57], [23.82, 2.17, -5.09], [21.2, 5.07, -0.69], [28.2, 1.52, -2.18], [26.31, 3.88, -2.17], [23.0, 2.66, -0.73], [24.16, 5.42, -0.71], [25.22, 1.15, -2.18], [22.78, 4.38, -0.7], [26.61, 2.18, -2.17], [25.2, 0.21, -0.72], [24.19, 6.38, -2.16], [20.36, 4.64, -2.15], [29.03, 1.97, -0.73], [25.55, 4.38, -0.7], [23.81, 2.16, -2.18], [21.2, 5.06, 2.27], [28.2, 1.52, 0.73], [26.4, 3.91, 0.73], [23.02, 2.66, 2.18], [24.19, 5.41, 2.19], [25.23, 1.16, 0.72], [22.8, 4.37, 2.26], [26.61, 2.19, 0.73], [25.2, 0.21, 2.17], [24.19, 6.36, 0.74], [20.38, 4.62, 0.78], [29.05, 1.97, 2.18], [25.6, 4.41, 2.18], [23.82, 2.18, 0.72]]}}, "run_times": ["r²SCAN relaxation of the crystal's own cell in VASP (14 atoms): 129 s on 16 vCPUs (Intel Xeon).", "r²SCAN relaxation in VASP (182 atoms): 429 s on 32 vCPUs (AMD EPYC).", "a leg of a r²SCAN trajectory in VASP, 35 runs (182 atoms): 668 to 5,123 s each on 32 vCPUs (AMD EPYC, Intel Xeon).", "r²SCAN relaxation after a trajectory, in VASP, 2 runs (182 atoms): 472 to 505 s each on 32 vCPUs (AMD EPYC).", "single points in VASP (r²SCAN, PBEsol, RPBE), 3 runs (182 atoms): 177 to 2,126 s each on 32 vCPUs (AMD EPYC, Intel Xeon).", "single point in VASP (r²SCAN), 7 runs (182 atoms): 217 to 621 s each on 32 vCPUs (AMD EPYC, Intel Xeon).", "single points in VASP (r²SCAN, HSE06), 3 runs (182 atoms): 1,112 to 1,336 s each on 32 vCPUs (AMD EPYC).", "r²SCAN single point in VASP, with Bader's charges by critic2 (182 atoms): 214 s on 32 vCPUs (AMD EPYC)."]}